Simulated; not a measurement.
{"formula": "Fe14CoGe", "space_group": "Cmmm", "property": "surface energy and work function", "of": {"face": "(0 0 1)", "terminations": ["Fe2CoGe, with 4 Fe at 2.02 Å beneath it as cut", "4 Fe, with 4 Fe at 2.01 Å and 4 Fe at 4.03 Å beneath it as cut"]}, "method": {"name": "r²SCAN on a slab", "program": "dft", "known_error": "In our r²SCAN tests on four faces of Fe and Ni, work functions were 0.25 to 1.0 eV too low, and Fe's mean surface energy matched measurement; other magnets' are untested."}, "notes": ["The slab was started in the crystal's magnetic order, and no other was tried at the face.", "The surface stress is rough: in our test on one face of a metal, it went from 0.8 to 1.9 N/m with the mesh and the thickness.", "The moments are sizes, for each element's outermost atoms, however deep those lie. Each is within a sphere whose radius is about 0.4 of its atom's shortest bond, so a change in that bond at the face changes the value by that alone.", "The slab's two sides differ, so its energy and stress are their means, and any pair of numbers is in the order of the terminations.", "The slab is bare and stoichiometric. A learned potential (PET-OMat) chose its cut and starting positions, from which r²SCAN relaxed it, with its middle held. A reconstruction may have been missed, and no other thickness was tried.", "The remaining notes are on the crystal's structure and ground state.", "r²SCAN puts the magnetic metals Cr, Fe and Co too low in energy beside many of their compounds, so one that has been made can seem unstable, most of all where that element is among its competing phases.", "r²SCAN can give a metal moments that are too large, or that the real one lacks, and can choose the wrong order."], "structure": {"cell": {"a": 5.793, "b": 8.069, "c": 8.069}, "sites": [["Fe", "2a", 0, 0, 0], ["Fe", "2b", 0.5, 0, 0], ["Fe", "4e", 0.25, 0.25, 0], ["Fe", "4f", 0.25, 0.25, 0.5], ["Fe", "8n", 0, 0.247, 0.2508], ["Fe", "8o", 0.2568, 0, 0.2483], ["Co", "2c", 0.5, 0, 0.5], ["Ge", "2d", 0, 0, 0.5]], "relaxed_in": "r²SCAN", "starting_structure": "a calculated one from the Alexandria database", "slab": {"atoms": 32, "thickness_A": 16.1, "surface_cell": {"a": 4.97, "b": 4.97, "gamma": 108.6}}}, "values": {"mean_surface_energy_J_per_m2": 2.21, "work_function_eV": [4.58, 4.87], "mean_tensile_surface_stress_averaged_over_directions_N_per_m": 2.2, "outer_atoms_move_out_from_slab_middle_A": [{"Fe": -0.06, "Co": -0.12, "Ge": 0.15}, {"Fe": -0.02}], "moment_within_spheres_of_topmost_atoms_μB": [{"Fe": 2.85, "Co": 1.96}, {"Fe": 2.96, "Co": 1.99}], "their_moment_within_spheres_in_the_crystal_μB": [{"Fe": 2.72, "Co": 1.99}, {"Fe": 2.76, "Co": 1.99}]}, "ground_state": {"method": "r²SCAN", "program": "dft", "energy_above_hull_meV_per_atom": 14, "magnetic_order": "ferromagnetic"}, "notes_on_the_results": {"notes": ["The cut breaks 34.2 Fe–Fe (2.48 to 2.86 Å), 17.1 Fe–Co (2.47 to 2.87 Å) and 17.1 Fe–Ge (2.52 to 2.83 Å) bonds per nm², for the two new faces together."]}, "run_times": {"this_property": ["The learned potential PET-OMat, first guess at the structure, which DFT may not use (16 atoms): 14 s on 4 vCPUs (AMD EPYC).", "The learned potential PET-OMat, screening and relaxations of candidate slabs, 3 runs (at most 96 atoms): from 36 s (1 face) to 1.9 min (12 faces) on 16 vCPUs (AMD EPYC), summing to 3.4 min.", "r²SCAN relaxation in a fixed cell, 3 runs (spin-polarised, cell with vacuum, 5 steps): from 1.9 min (32 atoms, 64 k-points) to 5.6 min (48 atoms, 32 k-points) on 16 vCPUs (AMD EPYC), summing to 13 min.", "r²SCAN single point, 5 runs (spin-polarised): from 46 s (16 atoms, 1,089 k-points) to 7.0 min (48 atoms, 66 k-points, cell with vacuum) on 16 vCPUs, summing to 16 min.", "r²SCAN single point (16 atoms, 1,078 k-points, spin-polarised): 3.0 min on 4 vCPUs (AMD EPYC 9R45).", "r²SCAN relaxation in a fixed cell (48 atoms, 40 k-points, spin-polarised, cell with vacuum, 5 steps): 3.0 min on 16 vCPUs (AMD EPYC).", "r²SCAN single point (48 atoms, 77 k-points, spin-polarised, cell with vacuum): 2.6 min on 16 vCPUs (AMD EPYC).", "Together these used 10 vCPU-hours.", "These runs were for 4 cuts of its faces together."]}}